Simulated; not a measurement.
{"formula": "CaZrPd2", "space_group": "P4/mmm", "property": "orbital make-up of the electronic states", "method": {"name": "r²SCAN, with Löwdin's projections of the states", "program": "our DFT code", "known_error": "In our tests on 61 crystals, our DFT code and VASP agreed within 0.05 eV on a centre and 1 point on a share nine times in ten, but another choice of orbitals often changes a share by 10 to 60% of itself, and typically moves a centre by 0.1 eV, or by 0.3 for an early metal's d and 0.7 for a metal's p."}, "notes": ["Our DFT code projects the states on free atoms' orbitals, made orthogonal by Löwdin's method, and our own script averages over energy, so counts and shares are approximate.", "A shell's centre is the mean energy of the middle 80% of its filled states, over all its element's atoms, and its marks are the means around their 10% and 90% points. Its count includes its share of the bonds, so a formally empty shell has one too.", "Energies are from the Fermi level, and states are counted down to −12 eV, or −17 for Zr 4d. A shell may have gaps between its marks, so its centre is a mean and needn't be a level. Weight in a distant band can pull a mark far out, and the centre too.", "Densities of states are of both spins, and are converged to about 5%, except beside narrow peaks and in dips. Those at the Fermi level are averaged over about 0.1 eV, so beside a steep edge they take in its tail.", "The rest of the states lies in shells that aren't named, such as most elements' outer s, or in no orbital, as between the atoms. Most metals' empty p shells aren't projected on, so their neighbours' counts and shares take in part of that weight.", "The empty d shell of Ca is projected on for the shares, and not for the counts.", "The d shell of Ca is wide enough to take in part of the neighbours' states, so its weight at the Fermi level can be too high."], "structure": {"cell": {"a": 3.395, "c": 7.153}, "sites": [["Ca", "1a", 0, 0, 0], ["Zr", "1b", 0, 0, 0.5], ["Pd", "2h", 0.5, 0.5, 0.296]], "relaxed_in": "r²SCAN", "starting_structure": "a calculated one from the Open Quantum Materials Database"}, "values": {"filled_shells": {"Zr 4d": {"electrons_per_atom": 3.0, "centre_eV": -2.7, "lower_mark_eV": -4.7, "upper_mark_eV": -0.3}, "Pd 4d": {"electrons_per_atom": 9.3, "centre_eV": -3.49, "lower_mark_eV": -4.5, "upper_mark_eV": -2.3}}, "states_at_the_fermi_level_per_eV_per_atom": 0.63, "mean_states_per_eV_per_atom_in_ranges_from_the_fermi_level": {"−1.5 to 0 eV": 0.48, "−0.3 to 0 eV": 0.63, "0 to 0.3 eV": 0.58, "0 to 1.5 eV": 0.8}, "shares_at_the_fermi_level_percent": {"Zr 4d": 42, "Ca 3d": 18, "Pd 4d": 14, "the rest": 26}, "states_at_the_fermi_level_per_eV_per_atom_of_its_element": {"Ca 3d": 0.44, "Zr 4d": 1.07, "Pd 4d": 0.18}}, "ground_state": {"method": "r²SCAN", "program": "our DFT code", "energy_above_hull_meV_per_atom": 1, "magnetic_order": "none"}, "notes_on_the_results": {"notes": ["Within 1.5 eV of the Fermi level the density of states, per eV and atom and averaged over about 0.1 eV, is highest (1.22) at +0.90 eV. Within 1.5 eV of the Fermi level it is lowest (0.33) at −0.95 eV."]}, "run_times": {"this_property": ["Our DFT code, r²SCAN single point with density of states, 2 runs (4 atoms, 605 k-points, 3,249-point k-mesh for the density of states): 16 to 33 s each on 4 vCPUs (AMD EPYC).", "Of these, the runs added for the analysis of the shells (methods run: r²SCAN) used 64 vCPU-seconds.", "Of these, the runs added for the analysis of the Fermi level (methods run: r²SCAN) used 2.2 vCPU-minutes.", "A calculation may also rest on runs that weren't added for it."]}}